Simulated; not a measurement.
{"formula": "LaRh3GeB", "space_group": "Cmcm", "property": "optical response and colour of a metal", "method": {"name": "r²SCAN", "program": "dft", "known_error": "In our tests on 21 metals, its reflectance near 633 nm missed the measured one by 4 percentage points in the median, but by 19 to 28 in copper, TiN and AuAl₂, and in an earlier test by 38 in VN."}, "notes": ["The spectrum is that of independent particles, without local fields or spin–orbit coupling. The free electrons' damping isn't calculated, but taken as 0.1 eV. The transitions between bands are smeared by 0.1 eV, and their lifetimes, which would smooth peaks and dips, are left out.", "A reflectance is a flat surface's at normal incidence, and the colour is that of its mirror reflection in daylight. They and ε are means over polarisations. The film is free-standing and has that mean ε, and the sunlight is AM1.5G. The sphere is far smaller than the wavelength, and a value for a range is a mean over photon energy.", "r²SCAN misplaces the f levels of La, so the transitions from or to them are unreliable.", "The lowest plasmon is taken as the first energy at which ε₁ rises through zero with an ε₂ under 2, or under 5 if that zero is sharp. The strongest peak of energy loss can lie far higher. Over 8 eV ε₁ often grazes zero, so the plasmon can be many eV wide, and another zero could have counted. Its energy hasn't been tested against measurement."], "structure": {"cell": {"a": 5.755, "b": 12.303, "c": 5.783}, "sites": [["La", "4c", 0, 0.2462, 0.25], ["Rh", "4c", 0, 0.6931, 0.25], ["Rh", "8e", 0.2543, 0, 0], ["Ge", "4c", 0, 0.8882, 0.25], ["B", "4c", 0, 0.5253, 0.25]], "relaxed_in": "r²SCAN", "starting_structure": "a calculated one from the Alexandria database"}, "values": {"unscreened_plasma_energy_of_free_electrons_eV": 2.53, "least_unscreened_plasma_energy_over_polarisations_eV": 2.12, "polarisation_of_plasmon_and_onset": "along b", "lowest_plasmon_eV": 11.68, "interband_onset_eV": null, "reflectance_percent": {"450 nm": 48, "550 nm": 47, "633 nm": 50, "650 nm": 50}, "permittivity_at_633_nm": {"ε1": 4.2, "ε2": 19}, "interband_ε2": {"0.5 eV": 17, "0.75 eV": 28, "1 eV": 26, "1.25 eV": 25, "1.5 eV": 26, "2 eV": 19, "3 eV": 14, "5 eV": 8.6}, "colour_CIELAB": {"L*": 75, "a*": 2, "b*": 0, "C*": 2}, "sunlight_absorbed_by_an_opaque_piece_percent": 49, "daylight_through_a_10_nm_film_percent": 26, "width_of_hyperbolic_range_eV": 0.0, "absorption_of_a_small_sphere_in_water_um2_per_um3": {"400 to 700 nm": 14, "700 to 1350 nm": 4.3}, "mean_interband_ε2_from_800_to_2500_nm": 25}, "ground_state": {"method": "r²SCAN", "program": "dft", "energy_above_hull_meV_per_atom": 48, "magnetic_order": "none"}, "notes_on_the_results": {"notes": ["The free electrons' plasma energy is 2.53 eV (2.1 along a, 2.8 along b and 2.7 along c). The plasmon is given for light polarised along b, where the crystal conducts best. That polarisation's ε₁ first rises through zero at 0.46 eV, but with an ε₂ of 17 that is too damped to count as a plasmon. The lowest zero that is sharp, or has little loss, is the plasmon at 11.68 eV.", "Up to 8 eV, the mean ε₂ of the transitions between bands has a local peak of 29 at 0.8 eV. For light polarised along b, the ε₂ of the transitions between bands is already over 1 at 0.3 eV, the lowest energy that is looked at, so no onset is given. A clear window, in which it stays under 1 just above the plasmon, is looked for only where the plasmon lies under 5 eV.", "At 633 nm, depending on the polarisation, it reflects 52% along a, 49% along b and 48% along c, a contrast of 4 points.", "The absorption of a small sphere of it in water has no strong, clear peak between 0.5 and 5 eV, but rises to 55 μm² per μm³ by 5 eV. The sphere's plasmon needs ε₁ near −3.5 and a small ε₂.", "From 5.41 eV to 6.27 eV, ε₁ is negative for one polarisation and positive for another, and that is the widest of several such stretches. But to count as hyperbolic it has to be larger in size than ε₂ in both, and no such range is 0.05 eV wide. Within that stretch it comes nearest at 5.88 eV, where ε is −0.56 + 6.5i along a, 0.46 + 5.7i along b and 0.33 + 7.0i along c."]}, "run_times": {"this_property": ["r²SCAN single point with independent-particle optics (12 atoms, 288 k-points, 195 bands, k·p interpolation between the k-points): 4.4 min on 4 vCPUs (Intel Xeon)."]}}